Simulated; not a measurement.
{"formula": "Ni5Ru", "space_group": "Cmmm", "property": "magnetic ordering temperature, exchange couplings and magnons", "method": {"name": "r²SCAN linear response, with a classical Monte Carlo", "program": "The DFT code and UppASD 6.0.2"}, "notes": ["The spins are turned slightly, with all the electrons free to relax, and the energy is mapped on E = −Σ J e·e over pairs of unit vectors, so a positive J favours parallel spins.", "The Curie–Weiss temperature is much rougher than an ordering temperature, and can have the wrong sign where couplings compete.", "A coupling's neighbours are the number of such pairs that an atom of its first site has, on average.", "An element's sites are numbered as they come in the structure.", "The remaining notes are on the crystal's structure and ground state.", "r²SCAN can give a metal moments that are too large, or that the real one lacks, and can choose the wrong order."], "caution": "Some of these results are doubtful; see the notes after them.", "structure": {"cell": {"a": 3.574, "b": 10.601, "c": 3.564}, "sites": [["Ni", "2a", 0, 0, 0], ["Ni", "4i", 0, 0.3302, 0], ["Ni", "4j", 0, 0.1669, 0.5], ["Ru", "2c", 0.5, 0, 0.5]], "relaxed_in": "r²SCAN", "starting_structure": "a calculated one from the Alexandria database"}, "values": {"curie_temperature_K": 1140, "mean_field_temperature_K": 1480, "curie_weiss_temperature_K": 1440, "model_keeps_the_order": true, "magnon_bandwidth_meV": 1200, "spin_wave_stiffness_meV_Å2": 989, "exchange_stiffness_pJ_per_m": 34, "mean_spins_with_what_they_induce_μB": {"Ni1": 0.84, "Ni2": 0.8, "Ni3": 0.83, "Ru": 1.67}, "chief_couplings": [{"pair": "Ni2–Ni2", "distance_Å": 2.47, "neighbours": 2, "J_meV": 27.2}, {"pair": "Ni2–Ni3", "distance_Å": 2.48, "neighbours": 2, "J_meV": 15.5}, {"pair": "Ni2–Ni3", "distance_Å": 2.52, "neighbours": 4, "J_meV": 17.5}, {"pair": "Ni3–Ni3", "distance_Å": 2.51, "neighbours": 2, "J_meV": 13.5}, {"pair": "Ni1–Ni3", "distance_Å": 2.51, "neighbours": 4, "J_meV": 16.2}, {"pair": "Ni3–Ru", "distance_Å": 2.51, "neighbours": 2, "J_meV": 57.0}, {"pair": "Ni1–Ru", "distance_Å": 2.52, "neighbours": 4, "J_meV": 42.8}, {"pair": "Ni2–Ru", "distance_Å": 2.53, "neighbours": 2, "J_meV": 40.8}, {"pair": "Ru–Ru", "distance_Å": 5.05, "neighbours": 4, "J_meV": -18.2}]}, "ground_state": {"method": "r²SCAN", "program": "dft", "energy_above_hull_meV_per_atom": 63, "magnetic_order": "ferromagnetic"}, "notes_on_the_results": {"notes": ["In this calculation it is a metal.", "All of one atom's couplings add up to: Ni1 +330, Ni2 +295, Ni3 +304, Ru +615 meV. The model fades them out between 12 and 24 Å, and each sum is of the faded ones, though the chief couplings are given whole.", "In the model this order is stable against every small turn, so no spiral, canting or other order lies lower.", "Pairs with the small moments of Ni1, Ni2 and Ni3 carry 94% of the couplings. Such moments change their size as they turn, which the model leaves out, so the temperatures are rough.", "The magnons are from linear spin-wave theory without anisotropy. The higher magnons would be broadened by the electrons' spin flips.", "The response is on a k-mesh of 1,500 points, with a smearing of 0.1 eV.", "A metal's distant couplings converge slowly. In our test on 142 metals of up to 16 atoms, by the force theorem, a k-mesh 1.5 times as fine, with the couplings faded out by 36 Å, changed the mean-field temperature by a median 1%. It changed those stiffnesses and magnon speeds that we would give as values by a median 3%, and one in ten by over 14%, and it reversed the order's stability against small turns in 9 of the metals.", "The remaining notes are on the crystal's structure and ground state.", "The ground state leaves out spin–orbit coupling, which is strong on Ru, and can change or remove the moments, and with them the order and any gap."]}, "run_times": {"this_property": ["r²SCAN single point (6 atoms, 216 k-points, spin-polarised, light settings): 17 s on 4 vCPUs (Intel Xeon).", "r²SCAN single point with exchange couplings (6 atoms, 1,500 k-points, spin-polarised): 15 min on 8 vCPUs (Intel Xeon).", "UppASD, classical Heisenberg Monte Carlo temperature scan with the model's ground state and spin waves (6 spins and 15,456 couplings per cell, supercells of some thousands of spins): 22 min on 4 vCPUs (AMD EPYC).", "Together these used 3.5 vCPU-hours."]}}